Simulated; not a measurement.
{"title": "First ligand exchange, on TiN(111), with a full layer of O in the places of the next N, and H on one O in three: InMe₃ binds at O–H and loses Me as CH₄", "sort": "first ligand exchange", "process": "Steps of this sort occur in a precursor's half-cycle of atomic layer deposition. These molecules and this surface are one of many combinations that were calculated for comparison, and need not be a working process.", "equation": "O–H* + InMe₃ → O–InMe₂* + CH₄", "notation": "A star marks what is bound to the surface. Me is methyl.", "surface": "TiN(111), with a full layer of O in the places of the next N, and H on one O in three", "molecules": ["InMe₃, trimethylindium (TMIn)", "CH₄, methane"], "series": [{"series": "on several surfaces: InMe₃ binds at X–H and loses Me as CH₄", "what_changes": "the surface", "here": "TiN(111), with a full layer of O in the places of the next N, and H on one O in three"}, {"series": "on TiN(111), with a full layer of O in the places of the next N, and H on one O in three: MMe₃ binds at O–H and loses Me as CH₄", "what_changes": "the central atom M", "here": "In"}], "method": {"slab": "The slab was cut from the bulk crystal, with 7 atomic layers, of which 4 are Ti. The lowest 3 are held at the bulk's places. A held layer of O covers its back. The cell has r²SCAN+rVV10's own lattice constants. The full, ordered layer is an idealised ending. For this record DFT relaxed all but the 48 held atoms of the slab's 112 (Ti₄₈N₃₆H₄O₂₄), in a periodic cell of 10.35 by 10.35 Å at 120° (0.93 nm²) that is 25 Å high.", "dft": "Plane-wave PAW DFT in our DFT code, with a cutoff of 540 eV (around which the plane waves fade out), a 3×3 mesh of k-points shifted from Γ by 0.5 and 0.5 of a step, Gaussian smearing of 0.2 eV and a dipole correction. Each gas is one molecule in a box, at the same cutoff. Structures were converged on r²SCAN+rVV10's own forces, to 0.03 eV/Å unless a doubt says otherwise, by our optimiser, in which a learned potential only chooses the next point. Each energy is then a single point with a search for lower electronic states, magnetic ones included. The values in rev-vdW-DF2 and RPBE are such single points on r²SCAN+rVV10's structures, and not those methods' own minima or saddles. RPBE has no dispersion term, so can put a state that dispersion binds, as it does a large adsorbed molecule, far too high.", "search": "Paths were searched with the potential PET-MAD (PET-MAD-S 1.6, learned from r²SCAN without spin), with D3(BJ) added. From 6 choices of reacting atoms it relaxed 212 poses with the bonds half made, tried to climb from 31 of them to saddles, and drove the bonds from 20 other starts, and found 33 paths, repeats included. The choices were of these sorts: at an OH bonded to three Ti, with that group's own hydrogen; at an O atom bonded to three Ti, with the proton of a neighbour, an OH bonded to three Ti; at an OH bonded to three Ti, with that group's own hydrogen, from a start that also touches an O atom bonded to three Ti. A second learned potential made 139 further searches for saddles and relaxed 200 poses of the adsorbed gas. 3 of the lowest paths were then tried in DFT. The record gives one that runs downhill from the gas if there is one, and otherwise the lowest, preferring those without side reactions. Each saddle has a negative curvature in DFT, and was followed down on both sides. A lower path, or another reaction altogether, may exist. Any barrier between the gas and the path's start wasn't searched for in DFT.", "zero_point_terms": "They are harmonic, from the vibrations of 15 atoms at and around the reacting bonds, with all the others held. Each is for r²SCAN+rVV10's own states, and needn't suit a method whose value is between others. None is given for a value whose free molecule isn't wholly among those atoms.", "warnings": "The optimiser's points go through the program's interface for dynamics, which can warn of a trajectory's energy whenever the search jumps to an unrelated structure. A real change of electronic state at a given structure shows against its single point, and is then listed as a doubt."}, "known_errors": ["This sort of step missed our check against measurements. Against 4 measured apparent activation energies, of silanes with silica's OH and of water with Al–CH₃, with zero-point terms added, r²SCAN+rVV10 was off by 0.27 eV on average (31% of their mean size), and too low in 2. On the same structures the error was 0.26 eV (30%) in HSE06-D3(BJ), 0.28 eV (33%) in rev-vdW-DF2, 0.48 eV (56%) in RPBE. Of 5 differences over 0.3 eV between those cases, r²SCAN+rVV10 had the right sign in 3, and was off by 0.45 eV (55%) on average. One reference was measured in supercritical CO₂, and one is our slope through two measured rates. No barrier of a metal precursor, or on a nitride, was checked. As a rough test of energies, one molecule's ligand exchanges in r²SCAN+rVV10 released this share of a whole cycle's measured heat, which includes the film's condensation: 72% for Al₂O₃.", "In 97 random steps of this kind, searched with one potential, a second search with twice the tries found a path more than 0.1 eV lower, or one with no barrier, in 16, where barriers averaged 0.9 eV. Three slower ones hadn't ended, and neither search can find a mechanism that wasn't among its routes.", "On our structures, mostly of non-metals, VASP's single points repeated 133 of r²SCAN+rVV10's barriers to 0.008 eV on average (1% of their mean size), and 159 reaction energies to 0.012 eV (1%). A finer k-mesh moved such values by under 0.01 eV on average (under 1%), and by 0.17 eV at most.", "Energies are electronic ones, extrapolated to no smearing, with no zero-point, thermal or entropy terms and no spin–orbit coupling. They hold for this slab and coverage, and the slab's size wasn't varied for this case."], "reacting_bonds": {"site_and_mechanism": "at an O atom bonded to three Ti, with the proton of a neighbour, an OH bonded to three Ti", "bonds_to_form": ["H94–C118", "In113–O95"], "bonds_to_break": ["O93–H94", "In113–C118"]}, "outcome": "One saddle was found on the path.", "values": [{"quantity": "barrier", "definition": "The energy of the saddle less that of the path's start.", "eV": {"r²SCAN+rVV10": 0.3, "rev-vdW-DF2": 0.27, "RPBE": 0.36}, "agreement": "The slab's 2 methods with dispersion span 0.03 eV, or 10% of r²SCAN+rVV10's value.", "zero_point_term_to_add_eV": {"r²SCAN+rVV10": -0.13}}, {"quantity": "saddle's energy from the gas", "definition": "The energy of the saddle less that of the reactants apart. It's negative where the saddle lies below the gas's level.", "eV": {"r²SCAN+rVV10": -0.97, "rev-vdW-DF2": -0.76, "RPBE": 0.37}, "agreement": "The slab's 2 methods with dispersion agree on the sign, and span 0.21 eV, or 22% of r²SCAN+rVV10's value. RPBE, without dispersion, has the opposite sign to r²SCAN+rVV10."}, {"quantity": "reverse barrier", "definition": "The energy of the saddle less that of the path's end.", "eV": {"r²SCAN+rVV10": 1.29, "rev-vdW-DF2": 1.27, "RPBE": 1.35}, "agreement": "The slab's 2 methods with dispersion span 0.02 eV, or 2% of r²SCAN+rVV10's value.", "zero_point_term_to_add_eV": {"r²SCAN+rVV10": -0.12}}, {"quantity": "adsorption energy", "definition": "The energy of the path's start less that of the reactants apart. It's negative where the gas binds, before it reacts. Only places near the reacting sites were searched.", "eV": {"r²SCAN+rVV10": -1.28, "rev-vdW-DF2": -1.03, "RPBE": 0.01}, "agreement": "The slab's 2 methods with dispersion agree on the sign, and span 0.25 eV, or 20% of r²SCAN+rVV10's value."}, {"quantity": "reaction energy", "definition": "The energy of the products apart less that of the reactants apart. It's negative where the step releases energy. The surface after was relaxed from this path's end, and may not be in its lowest form.", "eV": {"r²SCAN+rVV10": -2.03, "rev-vdW-DF2": -1.84, "RPBE": -1.12}, "agreement": "The slab's 2 methods with dispersion agree on the sign, and span 0.19 eV, or 9% of r²SCAN+rVV10's value. RPBE, without dispersion, has the same sign as r²SCAN+rVV10."}, {"quantity": "reaction energy before anything leaves", "definition": "The energy of the path's end less that of the reactants apart.", "eV": {"r²SCAN+rVV10": -2.26, "rev-vdW-DF2": -2.03, "RPBE": -0.98}, "agreement": "The slab's 2 methods with dispersion agree on the sign, and span 0.23 eV, or 10% of r²SCAN+rVV10's value. RPBE, without dispersion, has the same sign as r²SCAN+rVV10."}, {"quantity": "desorption energy of what leaves", "definition": "The energy of the products apart less that of the path's end. It includes the surface's relaxation afterwards, and no barrier to it was searched for.", "eV": {"r²SCAN+rVV10": 0.24, "rev-vdW-DF2": 0.19, "RPBE": -0.15}, "agreement": "The slab's 2 methods with dispersion agree on the sign, and span 0.05 eV, or 21% of r²SCAN+rVV10's value. RPBE, without dispersion, has the opposite sign to r²SCAN+rVV10.", "zero_point_term_to_add_eV": {"r²SCAN+rVV10": -0.05}}], "rate_constants": {"about": "log₁₀ of rates in s⁻¹ over one saddle at one site, by harmonic transition-state theory. Each takes its method's energies, and r²SCAN+rVV10's quantum vibrations of the atoms that the zero-point terms cover, with those under 50 cm⁻¹ raised to that. The spread is that of the methods with dispersion. It isn't the whole error, since tunnelling, other paths, anharmonic motion and the other atoms' entropy are left out. None is given where a barrier is too low for the theory, or from a molecule that the method binds by under 3kT. They haven't been checked against measurements, and aren't rates of growth or etching.", "tables": [{"of": "From the path's start over the saddle. The molecule can desorb instead, so this doesn't rank gases by how readily they react.", "rates": [{"celsius": 100, "log10_per_second": {"r²SCAN+rVV10": 10.6, "rev-vdW-DF2": 11.0, "RPBE": null}, "spread_in_decades": 0.4}, {"celsius": 200, "log10_per_second": {"r²SCAN+rVV10": 11.2, "rev-vdW-DF2": 11.5, "RPBE": null}, "spread_in_decades": 0.3}, {"celsius": 300, "log10_per_second": {"r²SCAN+rVV10": 11.5, "rev-vdW-DF2": 11.8, "RPBE": null}, "spread_in_decades": 0.3}, {"celsius": 400, "log10_per_second": {"r²SCAN+rVV10": 11.8, "rev-vdW-DF2": 12.0, "RPBE": null}, "spread_in_decades": 0.2}]}, {"of": "Backwards from the path's end over the saddle. The molecule can desorb instead, so this doesn't rank gases by how readily they react.", "rates": [{"celsius": 100, "log10_per_second": {"r²SCAN+rVV10": -4.1, "rev-vdW-DF2": -3.8, "RPBE": null}, "spread_in_decades": 0.3}, {"celsius": 200, "log10_per_second": {"r²SCAN+rVV10": -0.8, "rev-vdW-DF2": -0.6, "RPBE": null}, "spread_in_decades": 0.2}, {"celsius": 300, "log10_per_second": {"r²SCAN+rVV10": 1.3, "rev-vdW-DF2": null, "RPBE": null}}, {"celsius": 400, "log10_per_second": {"r²SCAN+rVV10": 2.8, "rev-vdW-DF2": null, "RPBE": null}}]}]}, "notes": ["A separate search over sites and conformers found no product of this equation alone that lies more than 0.05 eV below this path's."], "states": {"about": "All of these are r²SCAN+rVV10's, unless a key names another method. An atom's number is its place in the cell, and a bonded neighbour is any atom within about 1.3 times the sum of the covalent radii, which at a saddle can be a mere contact. Energies count from the surface before the step, with any arriving gas far away. An imaginary wavenumber is from DFT's curvature along a direction that the optimiser's model gave, so its size is a lower limit. Stiff vibrations are the harmonic ones above 1300 cm⁻¹, of the atoms around the reacting bonds alone. Where a molecule has no bound empty level, its LUMO is a state of its box. The dipole is the whole cell's, and is positive where its positive end is on top.", "in_order": [{"state": "the surface before the step", "is": "a minimum", "lengths_Å": {"O93–H94": 0.96}, "stiff_vibrations_per_cm": [3810], "bonded_neighbours_Å": {"O93": "H94 0.96, Ti83 2.13, Ti82 2.13, Ti79 2.13", "H94": "O93 0.96", "O95": "Ti80 1.97, Ti83 1.97, Ti75 1.97"}, "bader_charges_e": {"O93": -1.31, "H94": 0.61, "O95": -1.23}, "work_function_eV": 3.53, "dipole_e_Å": 1.23}, {"state": "the arriving gas", "is": "a molecule of InC₃H₉", "lengths_Å": {"In113–C118": 2.17}, "stiff_vibrations_per_cm": [1450, 1453, 3031, 3106, 3126], "bonded_neighbours_Å": {"In113": "C114 2.17, C118 2.17, C122 2.17", "C118": "H119 1.09, H120 1.09, H121 1.09, In113 2.17"}, "bader_charges_e": {"In113": 1.23, "C118": -0.38}, "homo_lumo_gap_eV": {"r²SCAN+rVV10": 4.75}}, {"state": "the path's start", "is": "a minimum", "energy_eV": -1.28, "lengths_Å": {"H94–C118": 2.1, "In113–O95": 2.34, "O93–H94": 0.97, "In113–C118": 2.19}, "stiff_vibrations_per_cm": [1480, 1487, 2999, 3072, 3090, 3625], "bonded_neighbours_Å": {"O93": "H94 0.97, Ti82 2.11, Ti79 2.11, Ti83 2.12", "H94": "O93 0.97", "O95": "Ti80 2.03, Ti75 2.03, Ti83 2.03, In113 2.34", "In113": "C118 2.19, C122 2.19, C114 2.19, O95 2.34", "C118": "H119 1.09, H121 1.09, H120 1.10, In113 2.19"}, "bader_charges_e": {"O93": -1.33, "H94": 0.63, "O95": -1.3, "In113": 1.35, "C118": -0.41, "sum over the atoms from the gas": 0.02}, "work_function_eV": 4.09, "dipole_e_Å": 0.94}, {"state": "the saddle", "is": "a saddle", "energy_eV": -0.97, "lengths_Å": {"H94–C118": 1.43, "In113–O95": 2.21, "O93–H94": 1.19, "In113–C118": 2.39}, "angles_deg": {"O93–H94–C118": 161, "In113–C118–H94": 75, "C118–In113–O95": 111}, "imaginary_wavenumber_per_cm": 989, "stiff_vibrations_per_cm": [1430, 1465, 1489, 2992, 3052, 3111], "bonded_neighbours_Å": {"O93": "H94 1.19, Ti83 2.05, Ti79 2.06, Ti82 2.07", "H94": "O93 1.19", "O95": "Ti80 2.04, Ti83 2.05, Ti75 2.05, In113 2.21", "In113": "C114 2.17, C122 2.17, C118 2.39, O95 2.21", "C118": "H120 1.09, H119 1.09, H121 1.10, In113 2.39"}, "bader_charges_e": {"O93": -1.3, "H94": 0.49, "O95": -1.32, "In113": 1.41, "C118": -0.45}, "work_function_eV": 3.6, "dipole_e_Å": 1.19}, {"state": "the path's end", "is": "a minimum", "energy_eV": -2.26, "lengths_Å": {"H94–C118": 1.09, "In113–O95": 2.34, "O93–H94": 3.05, "In113–C118": 3.41}, "bonded_neighbours_Å": {"O93": "Ti79 2.05, Ti83 2.06, Ti82 2.07, In113 2.25", "H94": "C118 1.09", "O95": "Ti80 2.03, Ti83 2.05, Ti75 2.07, In113 2.34", "In113": "C122 2.15, C114 2.15, O93 2.25, O95 2.34", "C118": "H119 1.09, H120 1.09, H94 1.09, H121 1.09"}, "bader_charges_e": {"O93": -1.32, "H94": 0.02, "O95": -1.31, "In113": 1.45, "C118": -0.01}, "work_function_eV": 3.56, "dipole_e_Å": 1.21, "other_bonds_since_the_reactants": "O93–In113 formed"}, {"state": "the surface after the step", "is": "a minimum", "lengths_Å": {"In113–O95": 2.31}, "bonded_neighbours_Å": {"O93": "Ti79 2.05, Ti83 2.06, Ti82 2.07, In113 2.25", "O95": "Ti80 2.04, Ti83 2.06, Ti75 2.07, In113 2.31", "In113": "C122 2.15, C114 2.15, O93 2.25, O95 2.31"}, "bader_charges_e": {"O93": -1.32, "O95": -1.32, "In113": 1.44}, "work_function_eV": 3.55, "dipole_e_Å": 1.22, "other_bonds_since_the_reactants": "O93–In113 formed"}, {"state": "the leaving gas", "is": "a molecule of CH₄", "lengths_Å": {"H94–C118": 1.09}, "bonded_neighbours_Å": {"H94": "C118 1.09", "C118": "H120 1.09, H119 1.09, H121 1.09, H94 1.09"}, "bader_charges_e": {"H94": -0.01, "C118": 0.02}, "homo_lumo_gap_eV": {"r²SCAN+rVV10": 9.74}}]}, "structures": {"about": "Positions in Å of the reacting groups and the atoms that hold them, with the vacuum along +z. The slab is periodic in its plane, so two bonded atoms may be printed a cell apart. The minima and saddles are r²SCAN+rVV10's.", "the path's start": "Ti75 3.38 11.95 14.23; Ti79 0.78 7.47 14.25; Ti80 0.89 10.39 14.23; Ti82 3.49 5.91 14.25; Ti83 3.49 9.02 14.23; O93 2.58 7.46 15.36; H94 2.62 7.53 16.32; O95 2.59 10.45 15.34; In113 2.59 10.48 17.68; C114 4.18 11.91 18.18; H115 4.04 12.14 19.24; H116 4.08 12.87 17.66; H117 5.20 11.52 18.09; C118 3.03 8.39 18.19; H119 3.91 8.00 17.67; H120 2.18 7.72 18.08; H121 3.28 8.39 19.25; C122 0.58 11.17 18.19; H123 -0.22 10.60 17.70; H124 0.46 10.99 19.26; H125 0.42 12.25 18.06", "the saddle": "Ti75 3.38 11.95 14.24; Ti79 0.82 7.46 14.27; Ti80 0.88 10.39 14.21; Ti82 3.46 5.95 14.29; Ti83 3.49 8.97 14.21; O93 2.58 7.51 15.33; H94 2.58 7.77 16.49; O95 2.58 10.42 15.35; In113 2.56 9.98 17.52; C114 4.51 10.65 18.19; H115 4.68 10.31 19.21; H116 4.58 11.74 18.20; H117 5.29 10.21 17.56; C118 2.56 7.62 17.91; H119 3.42 6.96 17.85; H120 1.64 7.04 17.89; H121 2.61 8.06 18.92; C122 0.60 10.61 18.18; H123 -0.18 10.19 17.54; H124 0.43 10.24 19.19; H125 0.52 11.70 18.23", "the path's end": "Ti75 3.36 11.92 14.26; Ti79 0.84 7.45 14.27; Ti80 0.90 10.39 14.22; Ti82 3.45 5.97 14.31; Ti83 3.48 8.97 14.18; O93 2.58 7.54 15.35; H94 3.70 5.84 17.63; O95 2.57 10.37 15.37; In113 2.52 8.87 17.16; C114 4.45 9.04 18.09; H115 4.34 8.99 19.17; H116 4.94 9.98 17.81; H117 5.08 8.22 17.74; C118 2.82 5.65 18.24; H119 2.80 4.60 18.52; H120 1.93 5.87 17.65; H121 2.84 6.26 19.14; C122 0.57 8.71 18.07; H123 0.10 7.81 17.67; H124 0.69 8.62 19.15; H125 -0.05 9.56 17.83"}, "run_times": ["search for the step's paths with the learned potential PET-MAD and D3(BJ) (125 atoms): 5,916 s on 16 vCPUs (AMD EPYC).", "first guesses at the step's saddles with the learned potential PET-MAD and D3(BJ) (125 atoms): 275 s on 16 vCPUs (Intel Xeon).", "searches for saddles and their ends with a learned potential, and not DFT, 3 runs (125 atoms): 18 to 132 s each on one shared H100.", "turning groups about their bonds, with no energies: 2 s on 4 vCPUs (AMD EPYC).", "relaxations with a learned potential, and not DFT, 2 runs (120 to 125 atoms): 27 to 32 s each on one shared H100.", "checks of the proposed structures with the learned potential PET-MAD and D3(BJ), 2 runs (125 atoms): 43 to 120 s each on 8 vCPUs (AMD EPYC, Intel Xeon).", "r²SCAN+rVV10 relaxation in our DFT code, with the learned potential PET-MAD choosing the steps, 8 runs (112 to 125 atoms): 156 to 923 s each on 16 vCPUs (AMD EPYC, Intel Xeon).", "r²SCAN+rVV10 single point in our DFT code, with a search for lower electronic states, 11 runs (112 to 125 atoms): 557 to 1,382 s each on 16 vCPUs (AMD EPYC, AMD EPYC 9755, Intel Xeon).", "r²SCAN+rVV10 relaxation of a molecule in our DFT code, with the learned potential PET-MAD choosing the steps, 3 runs (5 to 13 atoms): 21 to 22 s each on 8 vCPUs (AMD EPYC, Intel Xeon).", "r²SCAN+rVV10 single point of a molecule in our DFT code, with a search for lower electronic states, 3 runs (5 to 13 atoms): 19 to 26 s each on 8 vCPUs (AMD EPYC, Intel Xeon).", "r²SCAN+rVV10 search for saddles and their ends in our DFT code, with the learned potential PET-MAD choosing the steps (125 atoms): 3,350 s on 16 vCPUs (Intel Xeon).", "search for the lowest product with the learned potential PET-MAD and D3(BJ) (125 atoms): 551 s on 16 vCPUs (AMD EPYC).", "rev-vdW-DF2 single point of a molecule in our DFT code, with a search for lower electronic states, 2 runs (5 to 13 atoms): 17 to 50 s each on 8 vCPUs (AMD EPYC, Intel Xeon).", "RPBE single point of a molecule in our DFT code, with a search for lower electronic states, 2 runs (5 to 13 atoms): 7 to 12 s each on 8 vCPUs (AMD EPYC).", "rev-vdW-DF2 single point in our DFT code, with a search for lower electronic states (112 atoms): 540 s on 16 vCPUs (Intel Xeon).", "RPBE single point in our DFT code, with a search for lower electronic states (112 atoms): 276 s on 16 vCPUs (AMD EPYC).", "rev-vdW-DF2 single points on 4 structures in our DFT code, with a search for lower electronic states (125 atoms): 3,446 s on 16 vCPUs (Intel Xeon).", "RPBE single points on 4 structures in our DFT code, with a search for lower electronic states (125 atoms): 1,380 s on 16 vCPUs (AMD EPYC).", "r²SCAN+rVV10 force constants by finite differences in our DFT code, 5 runs (112 to 125 atoms): 1,953 to 7,516 s each on 16 vCPUs (AMD EPYC, Intel Xeon).", "r²SCAN+rVV10 force constants by finite differences in our DFT code, 2 runs (5 to 13 atoms): 91 to 259 s each on 8 vCPUs (AMD EPYC)."]}